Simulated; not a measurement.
{"formula": "Cu3TeS3F", "space_group": "R3m", "property": "dielectric response", "method": {"name": "r²SCAN perturbation theory, at 0 K", "program": "dft", "known_error": "In our tests against measurements, in r²SCAN, electronic permittivities over 5, in transition metals' compounds, were typically 16% too high (12 crystals), and static ones under 20 in those compounds were 13% off (10, mostly measured at room temperature)."}, "notes": ["In our tests on crystals that have gaps under 1.5 eV and no Pb or Bi, the electronic permittivity was up to 40% off.", "Our six compounds of Cu had electronic permittivities 15 to 38% too high.", "The indices and the reflectance, at normal incidence, hold well below the gap and above the vibrations, and the polarisability is by Clausius and Mossotti's relation. A single permittivity is a mean over directions, and the single index and the reflectance follow from the mean electronic permittivity. The principal indices are listed lowest first, and the birefringence is their spread.", "Tensors have x along a and y in the plane of a and b, and a Born tensor is that of the atom at its site's listed position, with a row for each direction of the field.", "The listed frequencies are harmonic, at Γ and transverse, with each degenerate set given once. Stability away from Γ wasn't calculated.", "The static permittivity is for a cell that keeps its shape, so it leaves out any part from a piezoelectric strain.", "The values leave out spin–orbit coupling.", "The remaining notes are on the crystal's structure and ground state.", "r²SCAN puts Cu's and Ag's filled d levels too high, so such a compound's gap is typically 0.6 to 1.1 eV too narrow, and can close."], "caution": "Some of these results are doubtful; see the notes after them.", "values": {"static_permittivity": 14.4, "electronic_permittivity": 9.61, "ionic_permittivity": 4.83, "refractive_index": 3.1, "principal_refractive_indices": [2.643, 3.305, 3.305], "birefringence": 0.661, "reflectance_below_the_gap": 0.262, "electronic_polarisability_Å3_per_formula_unit": 26.2, "static_permittivity_tensor": [[17.5, 0, 0], [0, 17.5, 0], [0, 0, 8.38]], "electronic_permittivity_tensor": [[10.9, 0, 0], [0, 10.9, 0], [0, 0, 6.99]], "born_charges_e": [{"site": "Cu", "mean": 0.57, "tensor": [[1.02, -0.53, -0.11], [-0.53, 0.42, 0.06], [0.18, -0.1, 0.27]]}, {"site": "Te", "mean": 2.82, "tensor": [[3.8, 0, 0], [0, 3.8, 0], [0, 0, 0.88]]}, {"site": "S", "mean": -0.92, "tensor": [[-1.65, 0.58, -1.1], [0.58, -0.98, 0.63], [-0.2, 0.12, -0.14]]}, {"site": "F", "mean": -1.77, "tensor": [[-2.02, 0, 0], [0, -2.02, 0], [0, 0, -1.27]]}], "infrared_active_frequencies_cm-1": [51, 62, 97, 128, 148, 160, 205, 260, 279, 299, 322, 359], "permittivity_that_each_adds": [1.41, 0.33, 0.03, 0.05, 0.0, 0.38, 2.12, 0.0, 0.0, 0.1, 0.39, 0.01], "other_optical_frequencies_cm-1": [63, 259], "highest_polar_longitudinal_frequency_cm-1": 359}, "structure": {"cell": {"a": 7.176, "c": 9.945}, "sites": [["Cu", "9b", 0.1592, 0.8408, 0], ["Te", "3a", 0, 0, 0.6603], ["S", "9b", 0.1719, 0.8281, 0.7723], ["F", "3a", 0, 0, 0.3532]], "relaxed_in": "r²SCAN", "starting_structure": "a calculated one from the Open Quantum Materials Database"}, "ground_state": {"method": "r²SCAN", "program": "dft", "energy_above_hull_meV_per_atom": 91, "magnetic_order": "none"}, "notes_on_the_results": {"notes": ["The k-mesh may be coarse for the vibrations. It wasn't refined further, since a small error in their forces would change the static permittivity by under 4%.", "The least direct gap is only 0.96 eV in r²SCAN, whose gaps are usually too narrow, so the electronic permittivity and the figures that grow with it may be too large. In our tests r²SCAN's ε∞ was 7% above measurement in GaAs, but 29% in Cu₂O, whose band edge has d states.", "Of the 4.83 that the ions add to the mean permittivity, 2.12 comes from the vibration at 205 cm⁻¹ (kinetic energy 74% F and 15% Cu) and 1.41 from that at 51 cm⁻¹ (92% Cu). The polar vibrations' mean frequency, weighted by what each adds and taken over inverse squares, is 82 cm⁻¹.", "The lowest optical vibration's kinetic energy is 92% Cu, and the highest one's 89% S."]}, "run_times": {"this_property": ["r²SCAN DFPT Γ-point phonons, permittivity and Born charges with their ground state (8 atoms, 175 k-points, 432-point k-mesh for the density and further k-points of its own for the field's response): 5.2 min on 16 vCPUs (Intel Xeon)."]}}